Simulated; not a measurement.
{"material": "amorphous Ti₀.₇Sc₀.₃O₁.₈₅ on In₂AsP", "family": "amorphous insulators on silicon, germanium and other cubic channels", "design": {"channel": "In2AsP", "host": "Ti", "guest": "Sc", "share": 0.3, "nitrogen": 0}, "what": "one cell of amorphous Ti₀.₇Sc₀.₃O₁.₈₅", "formula": "Sc12Ti28O74", "method": "Quenched from the melt with the learned potential PET-MAD, which also gave the vibrations, and relaxed with its cell in r²SCAN (our DFT code). The gap with vibrations is from one snapshot, so its difference from the gap at rest is noisy. A gap is at Γ. It passes over one filled level for every 20 anions, and up to as many empty ones that are spread over fewer than ten atoms. The number of empty levels that are passed over is 2 in r²SCAN, 0 in HSE06, and in dielectric-dependent PBE0 0 at rest and 4 in the snapshot. So those four gaps may not all end on the same level. With no empty level passed over in each, and the same filled ones, the gaps would be 3.44, 4.66, 5.08 and 4.78 eV. Our DFT code is version 0.2.0, and VASP is version 6.6.1, in our patched build r10. PET-MAD gives forces in two ways, as the gradient of its energy and by a quicker direct prediction, which needn't agree with it. This cell was quenched with the gradient, and the glasses in the method's own check against measurements with the direct forces. The optical permittivity is from r²SCAN in VASP.", "check_against_measurements": {"summary": "This method failed its check, against internal photoemission from one group on 12 channels and photoemission from seven groups on silicon. Between channels, a change in the insulator's conduction edge over the channel's valence edge was 0.68 eV off (root mean square), where 0.5 was allowed and predicting no change gives 0.70. A change of insulator was 0.69 eV off for electrons, against 0.64, and 0.87 for holes, against 0.92. Without silica, both were about twice as far off as predicting no change. Against internal photoemission, the conduction edges of insulators other than silica lay 0.5 eV too low on silicon, on average, and 0.5 eV too high on germanium. Barriers for holes were 0.7 eV too high on average, and Al₂O₃'s and HfO₂'s on silicon 0.9 to 2.3 eV too high. Nine of the alloy channels weren't compared, SiGe among them. The channel's gap, which the barrier for electrons subtracts, is unchecked, as are the density, the permittivity and the bonds.", "properties": {}}, "caveats": ["By our own rule, a cell is partly crystallised if its cations' strongest Bragg peak is over half a perfect crystal's. Glassy ones have 0.15 to 0.4 of it, and some lie between.", "The hybrid's gaps of these glasses can miss those of real films by about 2 eV either way. Silica's is 9.9 eV against a measured 8.9 (Afanas'ev and Stesmans, 2000)."], "quench_ps": 13.8, "partly_crystallised": false, "density_g_cm3": 3.574, "optical_permittivity_zz": 4.661, "gap_ev": {"r2scan": 3.512, "hse06": 4.655, "dielectric_dependent_pbe0": 5.08, "dielectric_dependent_pbe0_with_vibrations": 5.016}, "cations": {"Sc": {"anions_around": 6.083, "median_bond_angstrom": 2.128}, "Ti": {"anions_around": 5.571, "median_bond_angstrom": 1.945}}, "largest_force_left_ev_angstrom": 0.202, "structure_from_learned_potential": {"lattice_angstrom": [[11.299, 0.0, 0.0], [0.0, 11.299, 0.0], [0.0, 0.0, 11.299]], "sites_fractional": [["O", 0.4955, 0.7517, 0.2115], ["O", 0.8037, 0.8855, 0.4668], ["O", 0.8584, 0.4496, 0.6793], ["Ti", 0.3329, 0.4573, 0.1938], ["O", 0.9151, 0.944, 0.6771], ["Ti", 0.5398, 0.8716, 0.7044], ["Ti", 0.809, 0.7906, 0.033], ["O", 0.7483, 0.5361, 0.8575], ["Ti", 0.589, 0.8953, 0.2179], ["O", 0.6963, 0.8532, 0.6653], ["O", 0.4622, 0.1692, 0.4375], ["O", 0.6245, 0.3535, 0.9388], ["O", 0.8952, 0.0725, 0.412], ["O", 0.7483, 0.8264, 0.2116], ["O", 0.2257, 0.4293, 0.3839], ["Ti", 0.5874, 0.3851, 0.2316], ["Sc", 0.3284, 0.2525, 0.3576], ["Ti", 0.3013, 0.9435, 0.353], ["O", 0.3519, 0.1015, 0.0255], ["Ti", 0.0632, 0.3301, 0.9081], ["O", 0.642, 0.308, 0.7081], ["Sc", 0.3157, 0.8547, 0.6168], ["Sc", 0.7738, 0.6113, 0.2307], ["Ti", 0.3642, 0.507, 0.8924], ["O", 0.1585, 0.4793, 0.1709], ["O", 0.0244, 0.9704, 0.8895], ["O", 0.4206, 0.458, 0.7168], ["O", 0.3976, 0.1986, 0.6908], ["Ti", 0.2753, 0.1244, 0.6179], ["O", 0.3845, 0.8303, 0.0126], ["O", 0.4923, 0.9454, 0.5652], ["O", 0.9004, 0.1884, 0.5944], ["Sc", 0.7359, 0.2301, 0.8676], ["O", 0.2477, 0.8484, 0.231], ["O", 0.3256, 0.568, 0.0525], ["O", 0.025, 0.6098, 0.8239], ["Ti", 0.4783, 0.5788, 0.6286], ["O", 0.509, 0.5706, 0.909], ["Sc", 0.2119, 0.1339, 0.1187], ["O", 0.2332, 0.2367, 0.5152], ["O", 0.7536, 0.3581, 0.474], ["Sc", 0.8954, 0.2581, 0.4138], ["O", 0.4155, 0.5756, 0.4821], ["O", 0.0039, 0.3097, 0.2739], ["O", 0.4893, 0.433, 0.112], ["Ti", 0.8576, 0.9344, 0.3137], ["Ti", 0.0604, 0.9567, 0.7443], ["Sc", 0.4544, 0.9811, 0.9361], ["Sc", 0.1731, 0.3991, 0.5593], ["O", 0.0995, 0.6203, 0.3671], ["O", 0.5917, 0.7467, 0.4404], ["O", 0.8042, 0.9474, 0.9772], ["Ti", 0.5059, 0.6516, 0.3504], ["O", 0.0123, 0.3753, 0.5054], ["Ti", 0.6473, 0.511, 0.9763], ["Ti", 0.8625, 0.6221, 0.78], ["O", 0.9776, 0.4312, 0.001], ["O", 0.2565, 0.0895, 0.2926], ["O", 0.3384, 0.6115, 0.276], ["O", 0.1499, 0.0886, 0.7095], ["O", 0.7743, 0.2594, 0.2677], ["O", 0.2688, 0.6297, 0.8254], ["O", 0.2895, 0.7808, 0.4519], ["O", 0.6029, 0.9078, 0.8544], ["Ti", 0.3341, 0.7346, 0.1182], ["Sc", 0.8817, 0.3589, 0.1407], ["O", 0.6815, 0.0902, 0.5424], ["O", 0.0776, 0.2047, 0.0104], ["O", 0.1692, 0.7254, 0.0731], ["O", 0.1528, 0.817, 0.7002], ["O", 0.812, 0.657, 0.3988], ["Ti", 0.7212, 0.1383, 0.1816], ["O", 0.7626, 0.0776, 0.7793], ["Sc", 0.115, 0.563, 0.0149], ["O", 0.5787, 0.9804, 0.0922], ["Ti", 0.4925, 0.2833, 0.7831], ["O", 0.997, 0.8613, 0.2999], ["O", 0.5377, 0.1596, 0.8846], ["Ti", 0.7506, 0.735, 0.514], ["O", 0.9166, 0.2721, 0.8284], ["O", 0.1899, 0.4321, 0.9237], ["O", 0.4579, 0.9487, 0.3299], ["O", 0.9505, 0.7581, 0.0906], ["O", 0.8624, 0.0404, 0.185], ["Ti", 0.2449, 0.6253, 0.4217], ["O", 0.4508, 0.7331, 0.676], ["O", 0.5741, 0.2246, 0.1735], ["Ti", 0.8283, 0.0363, 0.5611], ["O", 0.391, 0.3432, 0.903], ["Ti", 0.7656, 0.9245, 0.8098], ["O", 0.6352, 0.5616, 0.5988], ["O", 0.2667, 0.9949, 0.5167], ["O", 0.9257, 0.5166, 0.2283], ["O", 0.8525, 0.6804, 0.6364], ["O", 0.8032, 0.1995, 0.0393], ["Ti", 0.9551, 0.3179, 0.6725], ["Ti", 0.715, 0.4176, 0.6086], ["Ti", 0.1498, 0.6545, 0.7303], ["Sc", 0.9436, 0.0641, 0.0219], ["O", 0.6167, 0.5459, 0.3041], ["Sc", 0.4611, 0.2475, 0.0359], ["O", 0.3041, 0.2911, 0.1694], ["O", 0.3893, 0.9424, 0.7646], ["O", 0.8289, 0.7603, 0.8645], ["O", 0.4461, 0.3893, 0.3176], ["O", 0.7217, 0.4466, 0.1327], ["O", 0.091, 0.9905, 0.1107], ["Ti", 0.0658, 0.4648, 0.302], ["Ti", 0.5558, 0.0468, 0.4492], ["O", 0.1051, 0.3486, 0.7255], ["O", 0.6664, 0.0251, 0.3087], ["Ti", 0.0853, 0.8415, 0.1632], ["O", 0.1943, 0.5806, 0.5908], ["O", 0.7146, 0.6589, 0.0586]]}, "structure_after_r2scan": {"lattice_angstrom": [[10.984, -0.293, 0.216], [-0.293, 11.2, 0.201], [0.216, 0.201, 11.587]], "sites_fractional": [["O", 0.4869, 0.7537, 0.2156], ["O", 0.7916, 0.8895, 0.4711], ["O", 0.8166, 0.4663, 0.6744], ["Ti", 0.3355, 0.4589, 0.1949], ["O", 0.9425, 0.9562, 0.6656], ["Ti", 0.5733, 0.8695, 0.7381], ["Ti", 0.8151, 0.747, 0.9797], ["O", 0.7732, 0.593, 0.8909], ["Ti", 0.5939, 0.8855, 0.2365], ["O", 0.711, 0.9663, 0.6834], ["O", 0.4424, 0.165, 0.4508], ["O", 0.6339, 0.3781, 0.935], ["O", 0.9023, 0.0804, 0.4149], ["O", 0.7451, 0.8274, 0.2418], ["O", 0.2133, 0.4032, 0.3795], ["Ti", 0.5989, 0.3813, 0.2391], ["Sc", 0.3136, 0.2455, 0.3536], ["Ti", 0.2891, 0.9445, 0.3425], ["O", 0.3477, 0.1103, 0.0326], ["Ti", 0.0487, 0.3523, 0.8953], ["O", 0.6527, 0.2803, 0.721], ["Sc", 0.3161, 0.8477, 0.6075], ["Sc", 0.7909, 0.6317, 0.2224], ["Ti", 0.3601, 0.5203, 0.9087], ["O", 0.1575, 0.4766, 0.1766], ["O", 0.0299, 0.9848, 0.8683], ["O", 0.4943, 0.4247, 0.675], ["O", 0.3915, 0.1894, 0.7049], ["Ti", 0.3224, 0.1024, 0.5912], ["O", 0.3902, 0.8408, 0.0292], ["O", 0.465, 0.9769, 0.5835], ["O", 0.8752, 0.1954, 0.6116], ["Sc", 0.7276, 0.235, 0.883], ["O", 0.2278, 0.8405, 0.2301], ["O", 0.3352, 0.5785, 0.0616], ["O", 0.0065, 0.563, 0.7611], ["Ti", 0.4712, 0.5868, 0.6301], ["O", 0.5164, 0.5829, 0.9038], ["Sc", 0.1972, 0.1414, 0.1104], ["O", 0.2316, 0.2134, 0.5213], ["O", 0.7121, 0.3654, 0.481], ["Sc", 0.8497, 0.2573, 0.4265], ["O", 0.4131, 0.5744, 0.4866], ["O", 0.9736, 0.3079, 0.2888], ["O", 0.4957, 0.4424, 0.1119], ["Ti", 0.8531, 0.9512, 0.3148], ["Ti", 0.0761, 0.9111, 0.7492], ["Sc", 0.4714, 0.0008, 0.9766], ["Sc", 0.1596, 0.3686, 0.5536], ["O", 0.0892, 0.6023, 0.3792], ["O", 0.5866, 0.7615, 0.4172], ["O", 0.8314, 0.9067, 0.9887], ["Ti", 0.5027, 0.6444, 0.3478], ["O", 0.9887, 0.3756, 0.5085], ["Ti", 0.6384, 0.5263, 0.9903], ["Ti", 0.8606, 0.6283, 0.7527], ["O", 0.9626, 0.4308, 0.0044], ["O", 0.2458, 0.0902, 0.2782], ["O", 0.333, 0.6034, 0.2849], ["O", 0.2247, 0.9897, 0.6949], ["O", 0.7374, 0.2705, 0.2747], ["O", 0.3405, 0.5793, 0.7587], ["O", 0.2822, 0.7684, 0.4549], ["O", 0.6818, 0.8211, 0.8458], ["Ti", 0.326, 0.7367, 0.1267], ["Sc", 0.8703, 0.3541, 0.149], ["O", 0.6879, 0.1143, 0.5105], ["O", 0.0743, 0.2217, 0.9892], ["O", 0.163, 0.7277, 0.0674], ["O", 0.1733, 0.7602, 0.7188], ["O", 0.8224, 0.6494, 0.3933], ["Ti", 0.6977, 0.1309, 0.1794], ["O", 0.8128, 0.0802, 0.8599], ["Sc", 0.0621, 0.5713, 0.0629], ["O", 0.6006, 0.995, 0.1099], ["Ti", 0.4927, 0.2832, 0.7797], ["O", 0.9837, 0.8636, 0.2851], ["O", 0.5407, 0.1725, 0.9058], ["Ti", 0.7402, 0.7227, 0.4932], ["O", 0.8987, 0.3087, 0.8318], ["O", 0.1696, 0.5045, 0.9003], ["O", 0.454, 0.9522, 0.3355], ["O", 0.9345, 0.717, 0.0883], ["O", 0.856, 0.0543, 0.1828], ["Ti", 0.2387, 0.6153, 0.4313], ["O", 0.4749, 0.7536, 0.6602], ["O", 0.5567, 0.2259, 0.1699], ["Ti", 0.8264, 0.0298, 0.5606], ["O", 0.3854, 0.3609, 0.8945], ["Ti", 0.8229, 0.9309, 0.8073], ["O", 0.6328, 0.587, 0.5815], ["O", 0.2528, 0.9791, 0.4896], ["O", 0.9387, 0.5208, 0.2128], ["O", 0.8175, 0.718, 0.6329], ["O", 0.7917, 0.21, 0.0507], ["Ti", 0.9253, 0.3362, 0.6698], ["Ti", 0.6684, 0.419, 0.6127], ["Ti", 0.1683, 0.5965, 0.7374], ["Sc", 0.926, 0.0667, 0.0067], ["O", 0.6192, 0.5496, 0.3006], ["Sc", 0.4551, 0.2707, 0.0373], ["O", 0.2962, 0.298, 0.1599], ["O", 0.4688, 0.9442, 0.8172], ["O", 0.9209, 0.7766, 0.8275], ["O", 0.4422, 0.3838, 0.3129], ["O", 0.7239, 0.4567, 0.1349], ["O", 0.081, 0.9896, 0.0909], ["Ti", 0.0593, 0.4542, 0.3106], ["Ti", 0.55, 0.0499, 0.455], ["O", 0.0912, 0.3446, 0.7197], ["O", 0.6676, 0.0248, 0.3162], ["Ti", 0.0735, 0.8412, 0.1523], ["O", 0.1947, 0.5476, 0.5869], ["O", 0.6917, 0.6749, 0.0738]]}, "run_times": ["r²SCAN and HSE06 on the channel's crystal in our DFT code (8 atoms): 118 s on 16 vCPUs (AMD EPYC).", "melt and quench of the insulator on the channel with PET-MAD, 10 runs (251 atoms): 640 to 1,370 s each on 16 vCPUs (AMD EPYC, Intel Xeon).", "r²SCAN relaxation of the stack in our DFT code, 10 runs (251 atoms): 369 to 753 s each on 16 vCPUs (AMD EPYC, Intel Xeon).", "melt, quench and vibrations of the glass with PET-MAD, on its energy's gradient, 6 runs (114 atoms): 3,923 to 4,163 s each on 4 vCPUs (AMD EPYC).", "r²SCAN relaxation of the glass in our DFT code, 6 runs (114 atoms): 209 to 2,158 s each on 16 vCPUs (AMD EPYC, Intel Xeon).", "levels of the glass in our DFT code, once with HSE06 and twice with dielectric-dependent PBE0, 6 runs (114 atoms): 312 to 737 s each on 16 vCPUs (AMD EPYC, Intel Xeon)."]}